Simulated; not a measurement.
{"formula": "Cs3In2Br9", "space_group": "P6_3/mmc", "property": "surface energy and band edges", "of": {"face": "(0 0 0 1)", "termination": "Cs, with 3 Br at 0.16 Å beneath it as cut"}, "method": {"name": "r²SCAN+rVV10 on a slab, with HSE06 for the band edges that are marked so", "program": "dft", "known_error": "In our tests on ten faces, ionisation energies were on average 0.4 eV off in HSE06 and 0.8 in r²SCAN, and up to 1.1 and 1.7 too low (MgO), and seven faces' affinities 0.3 and 0.4 eV off on average, and up to 0.9 and 1.2; the surface energy is untested."}, "notes": ["The cut breaks 11.8 Cs–Br (3.83 Å) bonds per nm², for the two new faces together.", "The slab is bare and stoichiometric. A learned potential (PET-OMat) chose its cut and starting positions, from which r²SCAN+rVV10 relaxed it, with its middle held. A reconstruction may have been missed.", "The remaining notes are on the crystal's structure and ground state.", "The gap of a halide in r²SCAN+rVV10 is typically 25 to 35% too narrow, by our tests."], "values": {"surface_energy_J_per_m2": 0.15, "ionisation_energy_eV": 6.56, "electron_affinity_eV": 3.84, "ionisation_energy_hse06_eV": 7.03, "electron_affinity_hse06_eV": 3.59, "gap_at_face_eV": 2.72, "tensile_surface_stress_averaged_over_directions_N_per_m": 0.0, "outer_atoms_move_out_from_slab_middle_A": {"Cs": -0.26}}, "structure": {"cell": {"a": 7.658, "c": 19.155}, "sites": [["Cs", "2b", 0, 0, 0.25], ["Cs", "4f", "1/3", "2/3", 0.0768], ["In", "4f", "1/3", "2/3", 0.6528], ["Br", "6h", 0.5073, 0.0146, 0.25], ["Br", "12k", 0.1645, 0.329, 0.5853]], "relaxed_in": "r²SCAN+rVV10", "starting_structure": "a calculated one from the Materials Cloud three-dimensional crystals database, as copied in the data set Massive Atomic Diversity", "slab": {"atoms": 56, "thickness_A": 38.3, "surface_cell": {"a": 7.66, "b": 7.66, "gamma": 120.0}}}, "ground_state": {"method": "r²SCAN+rVV10", "program": "dft", "energy_above_hull_meV_per_atom": 0, "magnetic_order": "none"}, "run_times": {"this_property": ["The learned potential PET-OMat, first guess at the structure, which DFT may not use (28 atoms): 11 s on 4 vCPUs (AMD EPYC).", "The learned potential PET-OMat, screening and relaxations of candidate slabs, 4 runs: from 33 s (at most 128 atoms, 1 face) to 12 min (at most 128 atoms, 12 faces) on 16 vCPUs, summing to 22 min.", "r²SCAN+rVV10 relaxation in a fixed cell, 6 runs (cell with vacuum): from 14 s (28 atoms, 9 k-points, 5 steps) to 65 s (84 atoms, 3 k-points, 6 steps) on 16 vCPUs (AMD EPYC), summing to 4.0 min.", "r²SCAN+rVV10 single point, 5 runs (28 atoms): from 13 s (4 k-points, cell with vacuum) to 45 s (24 k-points) on 4 vCPUs (AMD EPYC), summing to 2.3 min.", "r²SCAN+rVV10 single point, 7 runs (cell with vacuum): from 16 s (56 atoms, 9 k-points) to 54 s (84 atoms, 6 k-points) on 16 vCPUs (AMD EPYC), summing to 3.5 min.", "r²SCAN+rVV10 single point with band energies, 3 runs (cell with vacuum): from 26 s (56 atoms, 9 k-points, bands at 7 k-points) to 2.2 min (84 atoms, 6 k-points, bands at 10 k-points) on 16 vCPUs (AMD EPYC), summing to 4.3 min.", "r²SCAN+rVV10 single point with band energies (28 atoms, 18 k-points, bands at 1 k-point): 24 s on 4 vCPUs (AMD EPYC).", "HSE06 single point with band energies (28 atoms, 9 k-points, bands at 1 k-point): 24 s on 32 vCPUs (AMD EPYC).", "HSE06 single point, 3 runs (cell with vacuum): from 18 s (28 atoms, 4 k-points) to 2.2 min (56 atoms, 2 k-points) on 16 vCPUs (AMD EPYC), summing to 4.1 min.", "Together these used 11 vCPU-hours.", "These runs were for 3 cuts of its faces together."]}}